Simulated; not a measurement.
{"series": "On surfaces of Al₂O₃ that end in a halide, SnCl₄ hands one Cl to a metal atom, and leaves with one of the surface's halogen atoms", "what_changes": "the face or the site", "about": "These values are gathered from the members' own records, and the series may have further members that aren't given here. A pair of members is compared in the methods that have both. The methods disagree on it if two put it in opposite orders, each by more than any stated margin, and it's otherwise too close to tell if one is within that margin. Signs are counted likewise. A percentage is null where the mean size is within the margin. Agreement between methods doesn't show that they're right.", "quantities": [{"quantity": "the adsorption energy, in eV", "methods_and_checks": ["A model of a step in thermal atomic layer etching. Materials and reagents are varied systematically, so this pair needn't be a known or workable etch. A star marks what is bound to the surface. Each gas is the one written molecule, though some would condense or form dimers, as those of Al and Ga do strongly. Plane-wave PAW DFT on slabs in the DFT code, with no zero-point terms. A learned potential proposed the structures, r²SCAN+rVV10 converged them, and any other method is a single point on those. This sort missed our check against the temperatures at which chlorosilanes begin to exchange Cl for F on fluoride powders, which tests only an order. Over 14 cases, the path's highest point over the free reagent in r²SCAN+rVV10 put 16 of 22 like pairs (73%) in the measured order, where the mark was 75% and chance gives 50%. No other reagent or sort of surface was tested. Si(CH₃)₄, which doesn't react, lay above SiCl₄ on 5 of the 5 fluorides that have both values, where the mark was 5 of 6. No single step's measured barrier was found. RPBE has no dispersion term, so can put a state that dispersion binds, as it does a large adsorbed molecule, far too high. The methods' agreement is therefore also counted without it. A search with twice the effort and another seed led DFT to a highest saddle or a product over 0.1 eV lower in 8 of 28 repeated cases (by up to 1.19 eV), and to another sort of outcome in 3. On bare oxides alone, it found a lower one in 4 of 7. "], "members": [{"member": "amorphous Al₂O₃ with 7.2 F per nm²", "note": "F* + SnCl₄ → Cl* + SnFCl₃. The gas is bound as an adduct, by its Sn to the surface's F. It's on the prepared surface, which can rebuild to a lower form. Its own record lists a doubt.", "r²SCAN+rVV10": -0.74, "HSE06-D3(BJ)": -0.78, "rev-vdW-DF2": -0.49, "RPBE": 0.72, "ωB97M-V": -0.78}, {"member": "fluorinated α-Al₂O₃(0001), with 10.2 F per nm²", "note": "F* + SnCl₄ → Cl* + SnFCl₃. The gas is bound as an adduct, by its Sn to the surface's F. It's on the prepared surface, which can rebuild to a lower form. Its own record lists a doubt.", "r²SCAN+rVV10": -0.72, "HSE06-D3(BJ)": -0.72, "rev-vdW-DF2": -0.51, "RPBE": 0.33, "ωB97M-V": -0.68}, {"member": "fluorinated α-Al₂O₃(0001), with 15.3 F per nm²", "note": "F* + SnCl₄ → Cl* + SnFCl₃. Its own record lists a doubt.", "r²SCAN+rVV10": -0.36, "HSE06-D3(BJ)": -0.51, "rev-vdW-DF2": -0.31, "RPBE": 0.2, "ωB97M-V": -0.39}], "agreement": {"margin": 0.03, "all methods but RPBE": {"on_each_member's_sign": {"agree": 3, "disagree": 0}, "on_each_pair's_order": {"agree": 2, "disagree": 0, "too_close_to_tell": 1}}, "all methods": {"on_each_member's_sign": {"agree": 0, "disagree": 3}, "on_each_pair's_order": {"agree": 0, "disagree": 3}}, "HSE06-D3(BJ) against r²SCAN+rVV10": {"on_each_member's_sign": {"agree": 3, "disagree": 0}, "on_each_pair's_order": {"agree": 2, "disagree": 0, "too_close_to_tell": 1}, "mean_difference": -0.0633, "mean_absolute_difference_as_percent_of_the_mean_size": 10.4, "mean_absolute_difference_in_changes_between_members_as_percent_of_their_mean_size": 39.5}, "rev-vdW-DF2 against r²SCAN+rVV10": {"on_each_member's_sign": {"agree": 3, "disagree": 0}, "on_each_pair's_order": {"agree": 2, "disagree": 0, "too_close_to_tell": 1}, "mean_difference": 0.17, "mean_absolute_difference_as_percent_of_the_mean_size": 28.0, "mean_absolute_difference_in_changes_between_members_as_percent_of_their_mean_size": 52.6}, "ωB97M-V against r²SCAN+rVV10": {"on_each_member's_sign": {"agree": 3, "disagree": 0}, "on_each_pair's_order": {"agree": 2, "disagree": 0, "too_close_to_tell": 1}, "mean_difference": -0.01, "mean_absolute_difference_as_percent_of_the_mean_size": 6.0, "mean_absolute_difference_in_changes_between_members_as_percent_of_their_mean_size": 21.1}, "RPBE against r²SCAN+rVV10": {"on_each_member's_sign": {"agree": 0, "disagree": 3}, "on_each_pair's_order": {"agree": 0, "disagree": 2, "too_close_to_tell": 1}, "mean_difference": 1.02, "mean_absolute_difference_as_percent_of_the_mean_size": 168.7, "mean_absolute_difference_in_changes_between_members_as_percent_of_their_mean_size": 236.8}}}, {"quantity": "the reaction energy, in eV", "methods_and_checks": ["A model of a step in thermal atomic layer etching. Materials and reagents are varied systematically, so this pair needn't be a known or workable etch. A star marks what is bound to the surface. Each gas is the one written molecule, though some would condense or form dimers, as those of Al and Ga do strongly. Plane-wave PAW DFT on slabs in the DFT code, with no zero-point terms. A learned potential proposed the structures, r²SCAN+rVV10 converged them, and any other method is a single point on those. This sort missed our check against the temperatures at which chlorosilanes begin to exchange Cl for F on fluoride powders, which tests only an order. Over 14 cases, the path's highest point over the free reagent in r²SCAN+rVV10 put 16 of 22 like pairs (73%) in the measured order, where the mark was 75% and chance gives 50%. No other reagent or sort of surface was tested. Si(CH₃)₄, which doesn't react, lay above SiCl₄ on 5 of the 5 fluorides that have both values, where the mark was 5 of 6. No single step's measured barrier was found. RPBE has no dispersion term, so can put a state that dispersion binds, as it does a large adsorbed molecule, far too high. The methods' agreement is therefore also counted without it. A search with twice the effort and another seed led DFT to a highest saddle or a product over 0.1 eV lower in 8 of 28 repeated cases (by up to 1.19 eV), and to another sort of outcome in 3. On bare oxides alone, it found a lower one in 4 of 7. "], "members": [{"member": "amorphous Al₂O₃ with 7.2 F per nm²", "note": "F* + SnCl₄ → Cl* + SnFCl₃. It's on the prepared surface, which can rebuild to a lower form. Its own record lists a doubt.", "r²SCAN+rVV10": 0.56, "HSE06-D3(BJ)": 0.56, "rev-vdW-DF2": 0.58, "RPBE": 0.59, "ωB97M-V": 0.56}, {"member": "fluorinated α-Al₂O₃(0001), with 10.2 F per nm²", "note": "F* + SnCl₄ → Cl* + SnFCl₃. It's on the prepared surface, which can rebuild to a lower form. Its own record lists a doubt.", "r²SCAN+rVV10": 0.52, "HSE06-D3(BJ)": 0.51, "rev-vdW-DF2": 0.54, "RPBE": 0.55, "ωB97M-V": 0.53}, {"member": "fluorinated α-Al₂O₃(0001), with 15.3 F per nm²", "note": "F* + SnCl₄ → Cl* + SnFCl₃. The surface after is in the lowest form that was found with the ligand on that atom, and not the path's own. Its own record lists a doubt.", "r²SCAN+rVV10": 1.47, "rev-vdW-DF2": 1.43, "RPBE": 1.6, "HSE06-D3(BJ)": 1.38, "ωB97M-V": 1.42}], "agreement": {"margin": 0.03, "all methods but RPBE": {"on_each_member's_sign": {"agree": 3, "disagree": 0}, "on_each_pair's_order": {"agree": 2, "disagree": 0, "too_close_to_tell": 1}}, "all methods": {"on_each_member's_sign": {"agree": 3, "disagree": 0}, "on_each_pair's_order": {"agree": 2, "disagree": 0, "too_close_to_tell": 1}}, "HSE06-D3(BJ) against r²SCAN+rVV10": {"on_each_member's_sign": {"agree": 3, "disagree": 0}, "on_each_pair's_order": {"agree": 3, "disagree": 0}, "mean_difference": -0.0333, "mean_absolute_difference_as_percent_of_the_mean_size": 3.9, "mean_absolute_difference_in_changes_between_members_as_percent_of_their_mean_size": 9.5}, "rev-vdW-DF2 against r²SCAN+rVV10": {"on_each_member's_sign": {"agree": 3, "disagree": 0}, "on_each_pair's_order": {"agree": 3, "disagree": 0}, "mean_difference": 0.0, "mean_absolute_difference_as_percent_of_the_mean_size": 3.1, "mean_absolute_difference_in_changes_between_members_as_percent_of_their_mean_size": 6.3}, "ωB97M-V against r²SCAN+rVV10": {"on_each_member's_sign": {"agree": 3, "disagree": 0}, "on_each_pair's_order": {"agree": 2, "disagree": 0, "too_close_to_tell": 1}, "mean_difference": -0.0133, "mean_absolute_difference_as_percent_of_the_mean_size": 2.4, "mean_absolute_difference_in_changes_between_members_as_percent_of_their_mean_size": 6.3}, "RPBE against r²SCAN+rVV10": {"on_each_member's_sign": {"agree": 3, "disagree": 0}, "on_each_pair's_order": {"agree": 3, "disagree": 0}, "mean_difference": 0.0633, "mean_absolute_difference_as_percent_of_the_mean_size": 7.5, "mean_absolute_difference_in_changes_between_members_as_percent_of_their_mean_size": 10.5}}}]}